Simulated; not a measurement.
{"formula": "K2Ni(SO4)2·6H2O", "space_group": "P2_1/c", "property": "effective masses", "method": {"name": "r²SCAN+U without spin–orbit coupling or phonons, as the bare bands' conductivity masses, averaged over each edge's carriers at 300 K", "program": "The DFT code and BoltzTraP2 26.3.1"}, "notes": ["A carrier's mass is the harmonic mean over directions.", "The distance to the next band is the least at one k-point, among the states within 0.1 eV of the edge.", "A density-of-states mass is that of one band with both spins which would hold as many carriers.", "The moments are held in their order, which a real crystal may have lost at 300 K. Another order, even of nearly the same energy, can halve or double a heavy mass.", "Values are capped at 50 mₑ. A heavier mass is only rough, and the interpolation's noise can make it far too light.", "These masses can depend strongly on the U, and with the same U two codes differed by a quarter in one of our tests. Real carriers in such a crystal may hop as small polarons, which are left out.", "Coordinates of k are in the reciprocal axes of the conventional cell.", "The remaining notes are on the crystal's structure and ground state.", "In our tests on oxides of divalent Mn or Ni, the gap in r²SCAN with a U was mostly too narrow, by up to 1.8 eV.", "r²SCAN+U can choose the wrong magnetic order, or give one to a crystal that really has none."], "caution": "Some of these results are doubtful; see the notes after them.", "values": {"electron_mass_mₑ": "over 50", "electron_masses_by_direction_mₑ": {"along b": 28, "along c": 49, "normal to the bc plane": "over 50"}, "electron_density_of_states_mass_mₑ": 12, "effective_density_of_conduction_states_at_300_K_per_cm3": 1.1e+21, "conduction_bottom_at": "Γ", "distance_to_the_next_conduction_band_of_its_spin_eV": 0.0, "distance_to_the_conduction_bottom_of_the_other_spin_eV": 0.59, "hole_mass_mₑ": 10, "hole_masses_by_direction_mₑ": {"at 12° from a": 5.0, "at 12° from the normal to the ab plane": 12, "along b": "over 50"}, "hole_density_of_states_mass_mₑ": 5.2, "effective_density_of_valence_states_at_300_K_per_cm3": 2.9e+20, "valence_top_at": "zone-boundary point k = (0.5, 0, 0)", "distance_to_the_next_valence_band_of_its_spin_eV": 0.0, "distance_to_the_valence_top_of_the_other_spin_eV": 0.28}, "structure": {"cell": {"a": 6.13, "b": 12.103, "c": 8.922, "beta": 104.7}, "sites": [["K", "4e", 0.3448, 0.157, 0.6357], ["Ni", "2a", 0, 0, 0], ["H", "4e", 0.0012, 0.6893, 0.6398], ["H", "4e", 0.0728, 0.5992, 0.7691], ["H", "4e", 0.0886, 0.123, 0.2518], ["H", "4e", 0.3182, 0.0863, 0.2174], ["H", "4e", 0.3407, 0.5572, 0.4012], ["H", "4e", 0.3293, 0.6448, 0.5279], ["S", "4e", 0.2768, 0.633, 0.0874], ["O", "4e", 0.0351, 0.1144, 0.8317], ["O", "4e", 0.0536, 0.6713, 0.1047], ["O", "4e", 0.1645, 0.1118, 0.1687], ["O", "4e", 0.2497, 0.5714, 0.9411], ["O", "4e", 0.3016, 0.5664, 0.5005], ["O", "4e", 0.3845, 0.5593, 0.2185], ["O", "4e", 0.4268, 0.7298, 0.0895]], "relaxed_in": "r²SCAN+U (U = 2.4 eV on Ni)", "starting_structure": "a measured one from the Crystallography Open Database"}, "ground_state": {"method": "r²SCAN+U", "program": "dft", "energy_above_hull_meV_per_atom": 0, "magnetic_order": "ferromagnetic", "kind_of_order_is_decided_in_this_method": false}, "notes_on_the_results": {"notes": ["Electrons, whose edge lies at Γ: 27.6 mₑ along b, 48.8 along c and 350 normal to the bc plane, with a harmonic mean of 50. Their density-of-states mass, that of one band with both spins which would hold as many carriers as all their valleys do, is 12.3 mₑ. At the edge's own wavevector, the next band of its spin lies 0.07 eV higher. Among the states within 0.1 eV of the edge, that vertical distance falls to zero. The other spin's edge lies about 0.59 eV higher.", "Holes, whose edge lies at the zone-boundary point k = (0.5, 0, 0): 5.03 mₑ at 12° from a, 11.9 at 12° from the normal to the ab plane and 66 along b, with a harmonic mean of 10.1. Their density-of-states mass, that of one band with both spins which would hold as many carriers as all their valleys do, is 5.16 mₑ. At the edge's own wavevector, the next band of its spin lies 0.02 eV lower. Among the states within 0.1 eV of the edge, that vertical distance falls to zero. The other spin's edge lies about 0.28 eV lower.", "A check of the slopes at some points suggests that the interpolation makes the electrons about 13% too heavy.", "The remaining notes are on the crystal's structure and ground state.", "The magnetic order is undecided, since the lowest states are too close to rank with confidence."], "on_the_method": {"known_error": "We have no test on magnets or on bands as narrow as its electrons' and holes', whose masses depend strongly on the functional and the U, and whose real carriers often hop as small polarons."}}, "run_times": {"this_property": ["r²SCAN+U single point with band energies, 4 runs (62 atoms, 72 k-points, spin-polarised): from 66 s (bands at 38 k-points) to 5.1 min (bands at 320 k-points) on 16 vCPUs (AMD EPYC), summing to 12 min.", "BoltzTraP2, band interpolation and Boltzmann transport (62 atoms, 25 bands, 108 irreducible k-points): 5 s on 4 vCPUs (AMD EPYC).", "Together these used 3.3 vCPU-hours."]}}